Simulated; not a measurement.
{"formula": "La5Zn4Sn", "space_group": "P4/mmm", "property": "orbital make-up of the electronic states", "method": {"name": "r²SCAN, with Löwdin's projections of the states", "program": "our DFT code", "known_error": "In our tests on 61 crystals, our DFT code and VASP agreed within 0.05 eV on a centre and 1 point on a share nine times in ten, but another choice of orbitals often changes a share by 10 to 60% of itself, and typically moves a centre by 0.1 eV, or by 0.3 for an early metal's d and 0.7 for a metal's p."}, "notes": ["Our DFT code projects the states on free atoms' orbitals, made orthogonal by Löwdin's method, and our own script averages over energy, so counts and shares are approximate.", "A shell's centre is the mean energy of the middle 80% of its filled states, over all its element's atoms, and its marks are the means around their 10% and 90% points. Its count includes its share of the bonds, so a formally empty shell has one too.", "In our tests against measurement (in arXiv:1505.05245 and arXiv:2007.11150), r²SCAN put the d states of Zn and Cd 1.6 to 3.2 eV too high.", "Energies are from the Fermi level, and states are counted down to −12 eV, or −17 for La 5d, Zn 3d, Sn 5s and Sn 5p. A shell may have gaps between its marks, so its centre is a mean and needn't be a level. Weight in a distant band can pull a mark far out, and the centre too.", "Densities of states are of both spins, and are converged to about 5%, except beside narrow peaks and in dips. Those at the Fermi level are averaged over about 0.1 eV, so beside a steep edge they take in its tail.", "The rest of the states lies in shells that aren't named, such as most elements' outer s, or in no orbital, as between the atoms. Most metals' empty p shells aren't projected on, so their neighbours' counts and shares take in part of that weight.", "The d shell of La is wide enough to take in part of the neighbours' states, so its weight in the filled states and at the Fermi level can be too high.", "The f shell of La is empty in the free atom, so its count is mixed in from other states, and its weight in the filled states and at the Fermi level depends much on the projection.", "These states are calculated without spin–orbit coupling, which would split Sn 5p."], "caution": "The crystal's structure or ground state is in some doubt; see the notes after the results.", "values": {"filled_shells": {"La 5d": {"electrons_per_atom": 2.6, "centre_eV": -1.58, "lower_mark_eV": -4.7, "upper_mark_eV": -0.2}, "La 4f": {"electrons_per_atom": 0.2, "centre_eV": -0.99, "lower_mark_eV": -3.9, "upper_mark_eV": -0.1}, "Zn 3d": {"electrons_per_atom": 9.9, "centre_eV": -7.15, "lower_mark_eV": -7.2, "upper_mark_eV": -7.1}, "Sn 5s": {"electrons_per_atom": 1.4, "centre_eV": -7.19, "lower_mark_eV": -8.0, "upper_mark_eV": -4.8}, "Sn 5p": {"electrons_per_atom": 2.7, "centre_eV": -1.95, "lower_mark_eV": -3.4, "upper_mark_eV": -0.6}}, "states_at_the_fermi_level_per_eV_per_atom": 0.78, "mean_states_per_eV_per_atom_in_ranges_from_the_fermi_level": {"−1.5 to 0 eV": 0.79, "−0.3 to 0 eV": 0.98, "0 to 0.3 eV": 0.85, "0 to 1.5 eV": 1.03}, "shares_at_the_fermi_level_percent": {"La 5d": 70, "La 4f": 7, "Sn 5p": 4, "Zn 3d": 1, "Sn 5s": 1, "the rest": 17}, "states_at_the_fermi_level_per_eV_per_atom_of_its_element": {"La 5d": 1.09, "La 4f": 0.11, "Zn 3d": 0.015, "Sn 5s": 0.041, "Sn 5p": 0.35}}, "structure": {"cell": {"a": 3.761, "c": 19.315}, "sites": [["La", "1a", 0, 0, 0], ["La", "2g", 0, 0, 0.1937], ["La", "2g", 0, 0, 0.3884], ["Zn", "2h", 0.5, 0.5, 0.0985], ["Zn", "2h", 0.5, 0.5, 0.2868], ["Sn", "1d", 0.5, 0.5, 0.5]], "relaxed_in": "r²SCAN", "starting_structure": "a calculated one from the Alexandria database"}, "ground_state": {"method": "r²SCAN", "program": "our DFT code", "energy_above_hull_meV_per_atom": 54, "magnetic_order": "ferrimagnetic", "kind_of_order_is_decided_in_this_method": false}, "notes_on_the_results": {"notes": ["Within 1.5 eV of the Fermi level the density of states, per eV and atom and averaged over about 0.1 eV, is highest (1.73) at +1.20 eV. Within 1.5 eV of the Fermi level it is lowest (0.41) at +0.50 eV.", "The remaining notes are on the crystal's structure and ground state.", "The magnetic order is undecided, since the lowest states are too close to rank with confidence. DFT often gives a metal weak moments that the real one lacks, so this one's may not be real."]}, "run_times": {"this_property": ["Our DFT code, r²SCAN single point with density of states (10 atoms, 300 k-points, 1,296-point k-mesh for the density of states, spin-polarised): 68 s on 16 vCPUs (AMD EPYC)."]}}